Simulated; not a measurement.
{"material": "amorphous Ta₅₉Lu₂₂Si₁₉ oxide", "nominal_atomic_percent": {"Lu": 6.91, "O": 68.6, "Si": 5.97, "Ta": 18.52}, "how_its_cells_were_made": "The learned potential PET-MAD-S 1.6 cooled 6 melts of about 102 atoms (starting temperature 4200 to 4500 K) at 91 to 99 K/ps, with its pressure corrected to DFT's, to 45% of their starting temperature, and then to 300 K in a few ps. VASP, in r²SCAN+rVV10 without spin, then relaxed each glass's atoms and volume at 0 K. Springs kept the hot anions from pairing. So fast a quench leaves more disorder than a real glass has, and the composition may really crystallise or unmix.", "cell": "Number 1 of 5. One cell's values scatter about the glass's.", "atoms_in_the_cell": {"Lu": 7, "O": 70, "Si": 6, "Ta": 19}, "structure": {"method": "A learned potential's quench, last relaxed in r²SCAN+rVV10 by our DFT code.", "cubic_cell_side_angstrom": 11.237, "positions_angstrom": {"Lu": [[1.09, 0.56, 7.54], [10.35, 4.2, 2.15], [2.16, 4.84, 7.01], [2.77, 1.32, 10.57], [8.01, 1.41, 2.72], [2.32, 6.77, 1.1], [6.16, 1.92, 0.1]], "O": [[6.33, 5.93, 1.69], [7.2, 8.31, 4.76], [1.71, 1.15, 5.61], [5.85, 9.0, 2.29], [4.74, 2.32, 9.63], [8.09, 0.8, 7.05], [10.27, 1.79, 8.29], [6.16, 8.74, 10.83], [0.5, 9.12, 1.03], [5.98, 1.98, 2.41], [1.34, 6.01, 8.92], [2.23, 9.82, 7.45], [1.44, 11.1, 9.65], [8.29, 9.74, 8.67], [2.64, 8.38, 9.94], [4.49, 7.42, 3.57], [9.76, 7.15, 4.22], [4.66, 9.45, 8.61], [4.24, 10.97, 10.81], [11.12, 2.91, 11.14], [5.01, 6.08, 6.07], [7.85, 3.16, 0.96], [2.8, 1.52, 8.35], [10.53, 10.63, 7.76], [6.76, 5.91, 4.4], [2.09, 10.42, 2.75], [1.91, 8.0, 2.92], [2.86, 7.22, 7.16], [10.02, 4.57, 9.35], [0.63, 5.62, 0.34], [8.45, 6.19, 6.31], [9.99, 1.82, 2.01], [9.33, 7.4, 8.73], [3.63, 2.06, 3.82], [0.09, 8.82, 9.43], [8.35, 10.38, 2.9], [0.92, 3.53, 8.26], [0.93, 0.61, 0.71], [7.67, 1.82, 4.71], [11.01, 4.8, 6.37], [6.19, 2.59, 6.94], [7.15, 0.09, 0.87], [6.75, 7.5, 8.02], [8.68, 3.35, 6.69], [1.69, 3.64, 4.68], [0.16, 5.36, 3.65], [9.07, 4.24, 3.89], [9.12, 5.58, 1.14], [3.43, 3.08, 6.25], [2.63, 5.27, 2.5], [0.22, 7.91, 7.01], [3.33, 9.23, 4.96], [4.52, 11.08, 2.88], [9.87, 11.18, 10.46], [4.0, 4.39, 8.28], [5.78, 4.11, 10.98], [7.46, 6.12, 10.24], [0.98, 3.01, 2.16], [10.86, 9.49, 3.51], [4.63, 0.45, 6.82], [8.59, 8.77, 11.21], [3.63, 8.67, 1.09], [2.43, 3.61, 10.54], [3.92, 1.83, 1.08], [7.55, 1.34, 9.7], [9.2, 9.23, 5.89], [5.19, 8.51, 6.22], [8.14, 7.95, 2.45], [3.77, 6.08, 10.84], [2.34, 5.96, 5.02]], "Si": [[0.2, 1.93, 1.29], [1.74, 5.0, 3.78], [0.94, 9.28, 2.6], [7.61, 2.13, 6.25], [2.6, 2.33, 5.0], [4.46, 1.48, 2.56]], "Ta": [[10.24, 3.61, 7.78], [4.12, 4.43, 10.16], [3.73, 7.28, 5.38], [7.78, 7.87, 9.64], [1.56, 7.84, 8.46], [9.1, 8.91, 4.02], [3.73, 9.39, 2.93], [4.46, 2.27, 7.71], [6.45, 7.16, 3.1], [4.04, 9.93, 6.92], [4.33, 9.21, 10.52], [6.72, 7.04, 6.17], [7.51, 4.98, 0.56], [7.42, 9.56, 1.27], [9.94, 8.88, 7.6], [0.19, 10.29, 10.74], [9.74, 5.47, 5.04], [8.79, 0.41, 8.77], [0.6, 4.4, 10.21]]}}, "density": {"method": "The volume that VASP's r²SCAN+rVV10 gave after the learned potential's quench.", "known_error": "It was 4% from the measured density (root mean square) in 45 oxide glasses and dense films.", "g_per_cm3": 6.97}, "thermal_conductivity": {"method": "Calculated by the harmonic theory of Allen and Feldman, in r²SCAN+rVV10 without spin, by our plane-wave PAW DFT code. That relaxed the cell's atoms again at its volume, to 0.003 eV/Å, and found its force constants by perturbation theory, at 500 eV and Γ. They were interpolated to 4×4×4 wavevectors, with the long-ranged forces of the Born charges. A mode's diffusivity sums its couplings to the others by the heat flux, and we gave that sum's delta function a Gaussian's standard deviation of 1.1 meV, which is four spacings of the lower half of the modes. The modes have Bose–Einstein statistics, and the structure is frozen at every temperature. Anharmonicity, the long free paths of sound waves, any electrons' heat and a film's interfaces are left out.", "known_error": "It usually reads low, and it failed its check on films. For about 55 bulk oxide glasses at room temperature, it gave a median 0.8 of the measured value, and 0.65 to 1.1 for eight in ten. About a quarter of those were measured as diffusivities, which we multiplied by our own heat capacities. For 19 oxide and nitride films the median was 0.8 too, but that range was 0.5 to 1.6, and it predicted the changes between one laboratory's films no better than assuming none. In–Zn and In–Ga–Zn oxides read 0.45 to 0.75, and no oxide of Hf or Zr could be checked. Other temperatures are nearly unchecked, and the cold values can be much lower still, as Si₃N₄'s was at 100 K.", "at_300_k_w_per_m_k": 0.614, "along_x_y_and_z_at_300_k_w_per_m_k": [0.612, 0.565, 0.664], "by_temperature_w_per_m_k": {"100 K": 0.329, "150 K": 0.434, "200 K": 0.512, "250 K": 0.57, "300 K": 0.614, "400 K": 0.672, "500 K": 0.707, "600 K": 0.728}}, "dielectric_response": {"method": "Perturbation theory in r²SCAN+rVV10 by our DFT code, on a shifted 2×2×2 mesh, with the ions' part from the harmonic modes at Γ. One soft mode can dominate that part in a cell.", "known_error": "These weren't themselves checked against measurements. In 356 oxide cells both constants were a median 2% above those of a method in VASP, whose static constant erred by about 25% against measured oxides. That one was 1.6 to 1.8 times too high for five of nine films with much La or Zr, and only 0.4 to 0.6 of the four highest measured constants, those of Nb₂O₅, SrTa₂O₆, LaLuO₃ and a bismuth borate.", "electronic_dielectric_constant": 3.74, "static_dielectric_constant": 14.7, "mean_born_charges_e": {"Lu": 3.84, "O": -2.25, "Si": 3.79, "Ta": 5.67}}, "notes_on_the_results": {"remarks": ["One melt gave no relaxation. The relaxation stalled."]}, "run_times": ["r²SCAN+rVV10 relaxation, perturbation theory with a field and Allen–Feldman sums in our DFT code (102 atoms): 588 s on 16 vCPUs (AMD EPYC)."]}